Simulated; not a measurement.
{"material": "Two layers of SnSe₂, antiparallel, under a vertical pressure of 1 GPa", "series": ["Two layers of SnSe₂, antiparallel: the vertical pressure changes"], "method": "Plane-wave PAW DFT in VASP, with static nuclei and a dipole correction, for a free-standing stack. It's relaxed in r²SCAN+rVV10 at 380 eV and 12×12 k-points, and again in each of rev-vdW-DF2, optB86b-vdW and LDA, on that method's own lattice. The lattice is the lone layer's. HSE06-D3(BJ) gives single points on the r²SCAN+rVV10 structures, at 350 eV and 9×9 k-points. Levels are generalised Kohn–Sham ones, on the mesh and the lines of symmetry, or for HSE06 on its mesh and at the main method's edges and valleys. Spin–orbit coupling is left out unless it's named, and starts with spin were tried in r²SCAN+rVV10. Each layer's type of structure is assumed, and it may never have been made in that form. The whole upper layer is shifted along the cell's long diagonal, and at each shift only its mean place in the plane is held. Each stacking keeps its symmetry, which in the hollows is threefold. Barriers and stresses are read from a Fourier series through those energies and slopes. The pressure is a constant force on the outermost atoms, whose work the energies include. Real bilayers switch by moving their walls, so the barrier gives no coercive field. The FFT grids are set by hand, so that compared runs share them, and VASP warns wherever one is under its accurate size.", "definitions": "In the eclipsed stacking the facing anions lie over each other, and the hollow ones are a third and two thirds of the cell's long diagonal from it. A stacking's letters are its planes' sites from the bottom, with capitals for the anions and a space between layers. Two layers are parallel if the sites run the same way from the first plane of each to its second. The binding energy is against the layers alone on the same lattice, per area of one interface, and a spacing is between the facing planes of atoms. The potential's step is the electrostatic potential in the vacuum above less that below, and so is positive where the dipole points up. An electron's vacuum level is that much higher below than above. The polarisation is the dipole per area, which is ε₀ times the step. The moved electrons are those that cross the middle of a gap as the layers are put together.", "known_errors": ["Against measurements, r²SCAN+rVV10's mean absolute error, as a share of their mean, is 16% for the steps of BN's and four dichalcogenides' parallel stacks of 2 to 6 layers (chiefly Wang et al., arXiv:2108.07659, and Cao et al., arXiv:2407.20303; 14 values, mostly too low; 18% in changes between like cases, with 13 of 16 the right way; mark met); 2.8% for a BN bilayer's steps up to 1.7 GPa (arXiv:2609.30491; 5 values, mostly too high; 13% in changes between like cases, with 10 of 10 the right way; mark met); 6% for the splittings at K between the layers of WSe₂ (2 values; 36% in changes between like cases, with 1 of 1 the right way; mark met); 7% for bilayers' shear modes (10 values, mostly too low; 29% in changes between like cases, with 4 of 4 the right way; mark met); 6% for their breathing modes (7 values, mostly too low; 48% in changes between like cases, with 5 of 5 the right way; mark met); 51% for a shear wall's width in WS₂ (Weston et al., arXiv:1911.12664, who don't define it; 1 value, too high; mark missed); 0.3% for hexagonal layers' lattice constants, against their bulk crystals' (11 values, mostly too high; 2.2% in changes between like cases, with 53 of 53 the right way; mark met); 1.6% for the distances between layers' middles, against their bulk crystals' (13 values, mostly too high; 3.4% in changes between like cases, with 67 of 67 the right way; mark met). The marks are our own, and were set beforehand.", "Barriers and binding energies weren't checked against measurements. In an early sample of these bilayers, the bridge's energy differs from the RPA's by 6% (40 cases, and 30% at worst) in r²SCAN+rVV10, and by 77% (40 cases, mostly above, and 124% at worst) in HSE06-D3(BJ). Neither the RPA nor HSE06-D3(BJ) has its own spacings, on which that energy depends steeply.", "The LDA has no long-range dispersion. Its binding energies in an early sample of bilayers differ from r²SCAN+rVV10's by 34% (144 cases, mostly below, and 50% at worst).", "In an early sample, Quantum ESPRESSO differs from VASP by 7% (47 cases, mostly below, and at worst −9.9 against +1.9 mV) in the step, and 11% (56 cases, mostly below, and 18% at worst) in the bridge's energy. Each such percentage is the sum of the differences' sizes over the sum of the values'. A later case can differ by more than the sample's worst.", "A Janus layer's own step differs between the codes through Quantum ESPRESSO's potentials, which were made for PBE. In one MoSSe layer its step is 11% under VASP's with PseudoDojo's and 5% over with SG15's, while harder potentials move VASP's by under 2%.", "Band edges and gaps weren't checked against measurements. These methods' gaps, HSE06's included, are usually under a free layer's quasiparticle gap."], "layers_from_the_bottom": [{"layer": "SnSe₂", "structure": "octahedral (T)", "r²SCAN+rVV10": {"own_lattice_constant_A": 3.816, "strain_percent": 0.0, "size_of_its_own_step_V": 0.0}}], "symmetry": "The two hollow stackings are each other's mirror images, with the same energy and opposite dipoles. So only the first is listed, and the bridge and the eclipsed stacking have no vertical dipole.", "lattice_constant_A": {"r²SCAN+rVV10": 3.816, "rev-vdW-DF2": 3.838, "optB86b-vdW": 3.831, "LDA": 3.771}, "stackings": {"first hollow": {"sites": "AbC AcB", "spacing_A": {"r²SCAN+rVV10": 2.928, "rev-vdW-DF2": 2.725, "optB86b-vdW": 2.739, "LDA": 2.586}, "potential's_step_mV": {"r²SCAN+rVV10": 25.5, "rev-vdW-DF2": 39.1, "optB86b-vdW": 37.4, "LDA": 46.5, "HSE06-D3(BJ)": 23.2}, "upward_force_left_on_the_upper_layer_eV_per_A_per_cell": {"HSE06-D3(BJ)": -0.132}, "electrons_moved_up_1e12_per_cm2": {"r²SCAN+rVV10": [-0.71]}, "rise_of_the_mean_potential_at_the_atoms_between_the_layers_mV": {"r²SCAN+rVV10": 28.0, "rev-vdW-DF2": 44.5, "rev-vdW-DF2 with spin–orbit coupling": 45.7, "optB86b-vdW": 42.9, "LDA": 54.0, "HSE06": 23.9}, "shear_mode_of_rigid_layers_per_cm": {"r²SCAN+rVV10": 19.9, "rev-vdW-DF2": 22.4, "optB86b-vdW": 22.2, "LDA": 24.9}, "breathing_mode_of_rigid_layers_per_cm": {"r²SCAN+rVV10": 32.4, "rev-vdW-DF2": 33.9, "optB86b-vdW": 33.6, "LDA": 37.9}, "gap_eV": {"r²SCAN+rVV10": 0.957, "rev-vdW-DF2": 0.538, "rev-vdW-DF2 with spin–orbit coupling": 0.516, "optB86b-vdW": 0.555, "LDA": 0.502, "HSE06": 1.313}, "valence_and_conduction_edges_against_the_vacuum_above_eV": {"r²SCAN+rVV10": [-6.279, -5.322], "rev-vdW-DF2": [-6.064, -5.525], "rev-vdW-DF2 with spin–orbit coupling": [-6.022, -5.505], "optB86b-vdW": [-6.019, -5.464], "LDA": [-5.988, -5.486], "HSE06": [-6.474, -5.162]}, "their_places": {"r²SCAN+rVV10": ["0.29 of the way from Γ to M, with 59% and 41% on the layers from the bottom", "M, with 34% and 66% on the layers from the bottom"], "rev-vdW-DF2 with spin–orbit coupling": ["Γ, with 65% and 35% on the layers from the bottom", "M, with 32% and 68% on the layers from the bottom"], "HSE06": ["0.29 of the way from Γ to M, with 57% and 43% on the layers from the bottom", "M, with 36% and 64% on the layers from the bottom"]}}, "bridge": {"sites": "midway between the hollows", "energy_over_the_first_hollow_meV_per_cell": {"r²SCAN+rVV10": 30.59, "LDA": 44.64, "HSE06-D3(BJ)": 43.54}, "spacing_A": {"r²SCAN+rVV10": 3.064, "LDA": 2.739}, "upward_force_left_on_the_upper_layer_eV_per_A_per_cell": {"HSE06-D3(BJ)": -0.123}}, "eclipsed": {"sites": "AbC CbA", "energy_over_the_first_hollow_meV_per_cell": {"r²SCAN+rVV10": 148.31, "optB86b-vdW": 176.85, "LDA": 189.6, "HSE06-D3(BJ)": 208.58}, "spacing_A": {"r²SCAN+rVV10": 3.697, "rev-vdW-DF2": 3.616, "optB86b-vdW": 3.613, "LDA": 3.549}, "upward_force_left_on_the_upper_layer_eV_per_A_per_cell": {"HSE06-D3(BJ)": -0.098}}}, "sliding_between_the_hollows": {"change_in_the_step_from_the_first_to_the_second_mV": {"r²SCAN+rVV10": -50.9, "rev-vdW-DF2": -78.2, "optB86b-vdW": -74.9, "LDA": -93.1, "HSE06-D3(BJ)": -46.4}, "half_the_change_in_polarisation_pC_per_m": {"r²SCAN+rVV10": 0.226, "rev-vdW-DF2": 0.346, "optB86b-vdW": 0.331, "LDA": 0.412, "HSE06-D3(BJ)": 0.205}, "methods_agree_on_that_change's_sign": "yes", "barrier_from_the_lower_hollow_meV_per_cell": {"r²SCAN+rVV10": 30.59, "LDA": 44.64}, "barrier_from_the_lower_hollow_meV_per_A2": {"r²SCAN+rVV10": 2.426, "LDA": 3.624}, "largest_shear_stress_out_of_the_lower_hollow_MPa": {"r²SCAN+rVV10": 549.0, "optB86b-vdW": 669.0, "LDA": 835.0}}, "lone_wall_between_opposite_domains": {"model": "These are worked out from each method's sliding curve and the layer's stiffness, by the continuum Frenkel–Kontorova model of two flat sheets that share the strain, and not from a cell with a wall in it. A shear wall runs along the slip, and a tensile one across it. The width is the slip over its steepest gradient.", "layer's_C11_and_C12_N_per_m": {"r²SCAN+rVV10": [70.6, 17.3], "rev-vdW-DF2": [62.0, 14.7], "optB86b-vdW": [62.9, 15.0], "LDA": [67.7, 17.0]}, "shear_wall's_energy_eV_per_nm": {"r²SCAN+rVV10": 0.928, "rev-vdW-DF2": 0.97, "optB86b-vdW": 0.969, "LDA": 1.078}, "shear_wall's_width_nm": {"r²SCAN+rVV10": 2.88, "rev-vdW-DF2": 2.45, "optB86b-vdW": 2.48, "LDA": 2.27}, "tensile_wall's_energy_eV_per_nm": {"r²SCAN+rVV10": 1.51, "rev-vdW-DF2": 1.571, "optB86b-vdW": 1.57, "LDA": 1.761}, "tensile_wall's_width_nm": {"r²SCAN+rVV10": 4.69, "rev-vdW-DF2": 3.96, "optB86b-vdW": 4.02, "LDA": 3.72}}, "r²SCAN+rVV10_along_the_long_diagonal": {"shift_from_the_eclipsed_stacking_A": [0.0, 1.101, 2.203, 2.754, 3.304], "energy_meV_per_cell": [148.31, 92.78, 0.0, 17.13, 30.59], "spacing_A": [3.697, 3.369, 2.928, 2.999, 3.064], "potential's_step_mV": [0.0, 9.9, 25.5, 20.2, 0.0]}, "r²SCAN+rVV10_structure_in_the_first_hollow": {"cell_A": [[3.3045, -1.9078, 0.0], [3.3045, 1.9078, 0.0], [0.0, 0.0, 24.0]], "fractional_positions": {"Se": "0.0000 0.0000 0.3077; 0.6667 0.6667 0.4390; 0.0000 0.0000 0.5610; 0.3333 0.3333 0.6922", "Sn": "0.3333 0.3333 0.3733; 0.6667 0.6667 0.6268"}}, "run_times": ["r²SCAN+rVV10 relaxation in VASP, 7 runs (3 to 6 atoms): 65 to 324 s each on 8 vCPUs (AMD EPYC, Intel Xeon).", "r²SCAN+rVV10 relaxation in VASP, 4 runs (6 atoms): 337 to 551 s each on 16 vCPUs (AMD EPYC, Intel Xeon).", "r²SCAN+rVV10 single point and bands in VASP (6 atoms): 148 s on 16 vCPUs (AMD EPYC).", "r²SCAN+rVV10 single points in VASP (6 atoms): 595 s on 8 vCPUs (AMD EPYC).", "rev-vdW-DF2 relaxation in VASP, 9 runs (3 to 6 atoms): 23 to 475 s each on 8 vCPUs (AMD EPYC).", "rev-vdW-DF2 single point and bands in VASP (6 atoms): 63 s on 8 vCPUs (AMD EPYC).", "rev-vdW-DF2 single point and bands with spin–orbit coupling in VASP (6 atoms): 416 s on 16 vCPUs (AMD EPYC).", "rev-vdW-DF2 single points in VASP (6 atoms): 193 s on 8 vCPUs (AMD EPYC).", "optB86b-vdW relaxation in VASP, 9 runs (3 to 6 atoms): 31 to 342 s each on 8 vCPUs (AMD EPYC, Intel Xeon).", "optB86b-vdW single point and bands in VASP (6 atoms): 100 s on 8 vCPUs (AMD EPYC).", "optB86b-vdW single points in VASP (6 atoms): 201 s on 8 vCPUs (Intel Xeon).", "LDA relaxation in VASP, 9 runs (3 to 6 atoms): 14 to 458 s each on 8 vCPUs (AMD EPYC, Intel Xeon).", "LDA single point and bands in VASP (6 atoms): 95 s on 8 vCPUs (AMD EPYC).", "LDA single points in VASP (6 atoms): 296 s on 8 vCPUs (AMD EPYC).", "HSE06-D3(BJ) single point in VASP, 3 runs (6 atoms): 584 to 1,279 s each on 32 vCPUs (AMD EPYC).", "r²SCAN+rVV10 single points with spin in VASP (6 atoms): 435 s on 8 vCPUs (Intel Xeon).", "r²SCAN+rVV10 single points of the layers, together and alone, in VASP (6 atoms): 196 s on 8 vCPUs (AMD EPYC)."]}